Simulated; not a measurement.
{"material": "amorphous Ga₀.₇Ti₀.₃O₁N₀.₄₃ on monolayer MoS₂", "family": "amorphous insulators on monolayer channels", "design": {"channel": "MoS2", "host": "Ga", "guest": "Ti", "share": 0.3, "nitrogen": 0.3}, "what": "one periodic stack of amorphous Ga₀.₇Ti₀.₃O₁N₀.₄₃ and monolayer MoS₂, with two interfaces", "formula": "Ga38Mo12Ti16H8N24O57S24", "method": "A stack is periodic, with one perfect trigonal prismatic sheet of 12 formula units between the two faces of a film of the insulator. The film was melted and quenched alone by the learned potential PET-MAD, with every mass set to 25 u, and four hydrogens on each face, which extra anions balance (two H₂O in an oxide). Restraints kept it within 21 Å, the anions apart, and each hydrogen on an anion near its face. That potential, with D3's dispersion, laid the sheet on the film and set the stack's height. Then r²SCAN+rVV10 relaxed its atoms for up to about eight steps at Γ, and r²SCAN at one other k-point lined up the sheet and the film's middle by the potentials at their atoms. The insulator's edges are medians over 6 cells of the glass alone, which PET-MAD quenched and r²SCAN relaxed. They are from PBE0 with 1/ε∞ of exact exchange, in one snapshot of PET-MAD's zero-point and 300 K vibrations. The sheet is cut from the 2H crystal, as r²SCAN+rVV10 relaxes that. Its edges are the free sheet's in HSE06, each moved as spin–orbit coupling moves r²SCAN's. The code is our DFT code, but for the crystal, the spin–orbit shifts and the glass's ε∞, which are VASP's.", "check_against_measurements": {"summary": "This method failed its check, against 20 barriers for holes by photoemission on MoS₂ and WS₂ of one or more layers. A change of insulator was 1.31 eV off (root mean square), where 0.5 was allowed and predicting no change gives 1.28. The values were 1.0 eV off, and the worst, one each of TiO₂ and ZnO, 2.5 eV. Three changes of channel on silica were 0.95 eV off, against 0.57. Six conduction edges by internal photoemission were from 0.4 eV too low to 1.4 eV too high. These figures are from before hydrogen was tethered to the anions in the melt. The channel's gap, which the barrier for electrons subtracts, is unchecked, as are the density, the permittivity and the bonds.", "properties": {}}, "caveats": ["The barriers rest on the dipoles of the film's faces, which the potential and the assumed amount of hydrogen set, and the standard errors leave that out. The potential feels no long-range field, and nothing keeps a film unpolarised. So a stack's barriers are for the film's middle, between faces whose own can differ by 2 eV. An insulator that is grown on a sheet may meet it quite differently, and its screening of the sheet's gap isn't included.", "A stack has a gap if r²SCAN gives it over 0.3 eV at its one k-point. The others are averaged in, and the mean is unsound if they are the majority.", "By our own rule, a cell is partly crystallised if its cations' strongest Bragg peak is over half a perfect crystal's. Glassy ones have 0.15 to 0.4 of it, and some lie between.", "The hybrid's gaps of these glasses can miss those of real films by about 2 eV either way. Silica's is 9.9 eV against a measured 8.9 (Afanas'ev and Stesmans, 2000).", "The quick quench leaves defects in some films, such as molecules of water, or silicon with under four anions."], "this_stack": {"electron_barrier_ev": 1.033, "hole_barrier_ev": 1.038, "r2scan_gap_at_one_k_point_ev": 2.04}, "mean_of_all_stacks": {"electron_barrier_ev": 0.887, "hole_barrier_ev": 1.184, "percent_with_a_gap": 87.5}, "partly_crystallised": false, "strongest_bragg_peak_of_the_cations": 0.187, "closest_pair_across_without_hydrogen": {"atoms": "S–O", "angstrom": 2.93}, "hydrogens_on_no_anion": 0, "oxygens_with_two_or_more_hydrogens": 0, "quench_ps": 15.3, "structure_from_learned_potential": {"lattice_angstrom": [[11.0, 0.0, 0.0], [-5.5, 9.526, 0.0], [0.0, 0.0, 26.141]], "sites_fractional": [["Mo", 0.177, 0.6515, 0.0623], ["S", 0.843, 0.3176, 0.0036], ["S", 0.8459, 0.3189, 0.1227], ["Mo", 0.3448, 0.9851, 0.0638], ["S", 0.01, 0.6515, 0.0033], ["S", 0.0115, 0.6519, 0.1221], ["Mo", 0.1783, 0.1517, 0.0636], ["S", 0.8453, 0.8188, 0.0033], ["S", 0.845, 0.8193, 0.1223], ["Mo", 0.3451, 0.4842, 0.0628], ["S", 0.0124, 0.1516, 0.0032], ["S", 0.0111, 0.1527, 0.1223], ["Mo", 0.512, 0.8185, 0.0624], ["S", 0.1776, 0.4843, 0.0029], ["S", 0.1756, 0.4843, 0.121], ["Mo", 0.5117, 0.3175, 0.0645], ["S", 0.1792, 0.9858, 0.004], ["S", 0.1774, 0.9849, 0.1229], ["Mo", 0.679, 0.6522, 0.0628], ["S", 0.3465, 0.316, 0.0051], ["S", 0.344, 0.3187, 0.1234], ["Mo", 0.8455, 0.9855, 0.0628], ["S", 0.5121, 0.6514, 0.0029], ["S", 0.5125, 0.6526, 0.1218], ["Mo", 0.6786, 0.1517, 0.0639], ["S", 0.3447, 0.8196, 0.0035], ["S", 0.3444, 0.8167, 0.1222], ["Mo", 0.8443, 0.4846, 0.0632], ["S", 0.5127, 0.1516, 0.0053], ["S", 0.5117, 0.151, 0.1238], ["Mo", 0.0112, 0.8185, 0.063], ["S", 0.6772, 0.4835, 0.0044], ["S", 0.6789, 0.4868, 0.123], ["Mo", 0.01, 0.3172, 0.0623], ["S", 0.679, 0.9865, 0.0034], ["S", 0.6785, 0.9843, 0.1225], ["Ga", 0.5008, 0.5192, 0.3573], ["O", 0.45, 0.8889, 0.697], ["Ga", 0.1322, 0.8178, 0.3056], ["O", 0.5998, 0.3176, 0.8147], ["O", 0.0556, 0.8075, 0.5341], ["Ga", 0.5427, 0.144, 0.8571], ["Ga", 0.8502, 0.482, 0.5613], ["Ga", 0.1716, 0.333, 0.8479], ["O", 0.5099, 0.4634, 0.5228], ["N", 0.4872, 0.8891, 0.345], ["O", 0.7645, 0.7891, 0.7585], ["Ti", 0.6452, 0.5703, 0.4716], ["O", 0.9053, 0.3596, 0.5356], ["O", 0.3287, 0.8812, 0.5298], ["N", 0.3049, 0.3638, 0.8955], ["O", 0.8204, 0.7004, 0.4304], ["N", 0.3009, 0.5503, 0.6338], ["O", 0.4862, 0.9322, 0.8851], ["Ti", 0.8058, 0.2616, 0.373], ["Ti", 0.6775, 0.6667, 0.8248], ["Ga", 0.0, 0.8222, 0.5971], ["Ti", 0.966, 0.7025, 0.4716], ["Ga", 0.7504, 0.4414, 0.7765], ["Ga", 0.499, 0.2897, 0.6845], ["O", 0.4075, 0.6388, 0.7381], ["Ga", 0.0477, 0.6261, 0.6662], ["O", 0.6248, 0.5322, 0.8837], ["O", 0.2265, 0.7674, 0.6393], ["O", 0.1384, 0.1418, 0.3993], ["N", 0.8786, 0.8872, 0.6034], ["O", 0.9006, 0.46, 0.3475], ["O", 0.1667, 0.9751, 0.6288], ["O", 0.7178, 0.1481, 0.864], ["Ga", 0.32, 0.9643, 0.656], ["Ga", 0.5853, 0.9822, 0.643], ["Ga", 0.9424, 0.7965, 0.7592], ["Ti", 0.3323, 0.6873, 0.6906], ["N", 0.5116, 0.5731, 0.4264], ["O", 0.4884, 0.1716, 0.5088], ["Ga", 0.1281, 0.3781, 0.6534], ["Ti", 0.18, 0.0077, 0.39], ["N", 0.1709, 0.3708, 0.4876], ["O", 0.7677, 0.4026, 0.2587], ["O", 0.6833, 0.8131, 0.858], ["O", 0.6756, 0.0386, 0.535], ["O", 0.4845, 0.2696, 0.2531], ["Ti", 0.232, 0.4307, 0.2726], ["Ga", 0.9279, 0.0433, 0.6424], ["O", 0.7229, 0.8105, 0.3394], ["Ti", 0.3521, 0.5415, 0.4634], ["O", 0.6784, 0.1416, 0.6872], ["N", 0.0306, 0.5843, 0.455], ["O", 0.2723, 0.5971, 0.4146], ["Ga", 0.8059, 0.1976, 0.4977], ["O", 0.9397, 0.0652, 0.7132], ["O", 0.0153, 0.8434, 0.3532], ["Ga", 0.5292, 0.0455, 0.7433], ["N", 0.282, 0.2574, 0.7968], ["O", 0.9175, 0.621, 0.6137], ["Ga", 0.8244, 0.1973, 0.8042], ["N", 0.0354, 0.6941, 0.2543], ["Ga", 0.7609, 0.585, 0.665], ["N", 0.0771, 0.2112, 0.6101], ["N", 0.0943, 0.9772, 0.7707], ["O", 0.6665, 0.9067, 0.4329], ["N", 0.4096, 0.2973, 0.6162], ["O", 0.374, 0.0743, 0.4124], ["O", 0.4201, 0.031, 0.803], ["Ga", 0.9605, 0.5129, 0.2793], ["N", 0.1477, 0.3422, 0.7248], ["Ga", 0.5046, 0.0281, 0.541], ["O", 0.3334, 0.5145, 0.2156], ["O", 0.8294, 0.6281, 0.8022], ["Ti", 0.0882, 0.1528, 0.7649], ["Ga", 0.7499, 0.9351, 0.7317], ["Ga", 0.6337, 0.9445, 0.8474], ["N", 0.4447, 0.2093, 0.8946], ["Ti", 0.5145, 0.32, 0.555], ["O", 0.1793, 0.4863, 0.8209], ["Ga", 0.08, 0.4518, 0.7619], ["Ga", 0.4482, 0.0353, 0.3468], ["Ga", 0.0844, 0.2066, 0.5337], ["O", 0.7219, 0.9353, 0.6589], ["N", 0.2742, 0.012, 0.318], ["O", 0.2008, 0.2541, 0.2724], ["Ga", 0.0662, 0.5379, 0.3901], ["O", 0.6898, 0.7624, 0.5231], ["Ga", 0.3497, 0.7058, 0.3539], ["N", 0.6354, 0.6222, 0.63], ["Ga", 0.8107, 0.3247, 0.6937], ["O", 0.5092, 0.5337, 0.8055], ["O", 0.6806, 0.5535, 0.3321], ["Ti", 0.3513, 0.4429, 0.7546], ["O", 0.1733, 0.6878, 0.3428], ["O", 0.0097, 0.3403, 0.3947], ["Ga", 0.078, 0.4819, 0.5013], ["O", 0.1241, 0.8974, 0.4481], ["O", 0.3796, 0.6544, 0.518], ["N", 0.8782, 0.3635, 0.7661], ["N", 0.6994, 0.4144, 0.7011], ["O", 0.814, 0.5817, 0.5136], ["O", 0.1536, 0.6207, 0.7231], ["N", 0.441, 0.4157, 0.7057], ["N", 0.9263, 0.1139, 0.4882], ["Ti", 0.6715, 0.9278, 0.3654], ["Ti", 0.5617, 0.2286, 0.4289], ["Ga", 0.621, 0.3662, 0.3102], ["N", 0.6126, 0.2231, 0.3534], ["O", 0.9751, 0.4239, 0.6545], ["Ga", 0.4414, 0.492, 0.6402], ["Ti", 0.4507, 0.357, 0.8565], ["Ga", 0.2192, 0.963, 0.5101], ["N", 0.6751, 0.0141, 0.777], ["O", 0.6204, 0.4085, 0.4409], ["O", 0.9922, 0.1854, 0.8195], ["O", 0.8009, 0.1086, 0.3468], ["Ga", 0.2935, 0.0811, 0.7735], ["O", 0.9395, 0.7002, 0.7002], ["Ti", 0.3111, 0.7037, 0.5715], ["Ga", 0.0585, 0.2318, 0.4325], ["Ga", 0.318, 0.1953, 0.2937], ["O", 0.1289, 0.5886, 0.5606], ["Ga", 0.7553, 0.9322, 0.4922], ["O", 0.0755, 0.4376, 0.2707], ["N", 0.3977, 0.1031, 0.7099], ["O", 0.509, 0.8139, 0.6017], ["O", 0.4365, 0.3346, 0.3399], ["N", 0.7249, 0.2192, 0.4395], ["O", 0.4782, 0.0498, 0.6105], ["Ti", 0.6782, 0.7838, 0.5958], ["O", 0.3678, 0.5572, 0.3238], ["Ga", 0.821, 0.727, 0.3596], ["Ga", 0.2239, 0.1578, 0.6074], ["O", 0.6756, 0.3616, 0.5856], ["O", 0.2046, 0.1191, 0.5349], ["H", 0.7456, 0.4216, 0.225], ["H", 0.5, 0.2161, 0.2273], ["H", 0.9742, 0.7153, 0.2314], ["H", 0.3283, 0.5927, 0.2016], ["H", 0.3942, 0.8601, 0.8744], ["H", 0.6827, 0.5274, 0.9104], ["H", 0.3115, 0.4273, 0.9247], ["H", 0.3738, 0.1512, 0.9217]]}, "structure_after_r2scan": {"lattice_angstrom": [[11.0, 0.0, 0.0], [-5.5, 9.526, 0.0], [0.0, 0.0, 26.141]], "sites_fractional": [["Mo", 0.15, 0.572, 0.0654], ["S", 0.8167, 0.2387, 0.0053], ["S", 0.8174, 0.239, 0.125], ["Mo", 0.317, 0.9066, 0.0653], ["S", 0.9839, 0.5724, 0.0055], ["S", 0.9834, 0.5718, 0.1252], ["Mo", 0.1502, 0.0725, 0.0656], ["S", 0.8177, 0.7393, 0.0055], ["S", 0.8172, 0.7392, 0.1251], ["Mo", 0.3172, 0.406, 0.0656], ["S", 0.9839, 0.0722, 0.0054], ["S", 0.9833, 0.0725, 0.1251], ["Mo", 0.4842, 0.7392, 0.0653], ["S", 0.1504, 0.4059, 0.0056], ["S", 0.149, 0.4042, 0.1248], ["Mo", 0.4836, 0.2392, 0.0657], ["S", 0.1503, 0.9062, 0.0056], ["S", 0.1503, 0.906, 0.1253], ["Mo", 0.6509, 0.5727, 0.0651], ["S", 0.3167, 0.2389, 0.0063], ["S", 0.3167, 0.2393, 0.1256], ["Mo", 0.817, 0.9058, 0.0652], ["S", 0.4842, 0.5729, 0.0056], ["S", 0.4851, 0.5726, 0.1249], ["Mo", 0.6505, 0.0725, 0.0653], ["S", 0.317, 0.7393, 0.0056], ["S", 0.3171, 0.7404, 0.1244], ["Mo", 0.8175, 0.4055, 0.0652], ["S", 0.4839, 0.0731, 0.0058], ["S", 0.4839, 0.0727, 0.1253], ["Mo", 0.984, 0.739, 0.0654], ["S", 0.6503, 0.4053, 0.0056], ["S", 0.6514, 0.4064, 0.1251], ["Mo", 0.9833, 0.2386, 0.065], ["S", 0.6504, 0.9059, 0.0054], ["S", 0.6506, 0.9058, 0.1251], ["Ga", 0.5028, 0.5387, 0.3566], ["O", 0.4597, 0.9075, 0.697], ["Ga", 0.1355, 0.8402, 0.3044], ["O", 0.6106, 0.339, 0.8148], ["O", 0.0595, 0.8236, 0.5334], ["Ga", 0.5532, 0.161, 0.8572], ["Ga", 0.8589, 0.5027, 0.5611], ["Ga", 0.1875, 0.3421, 0.8469], ["O", 0.5227, 0.4842, 0.5243], ["N", 0.4912, 0.9111, 0.345], ["O", 0.7724, 0.8062, 0.7571], ["Ti", 0.6491, 0.5899, 0.4718], ["O", 0.9095, 0.3776, 0.5346], ["O", 0.3332, 0.9001, 0.5285], ["N", 0.3213, 0.3814, 0.8957], ["O", 0.8227, 0.7198, 0.4301], ["N", 0.3103, 0.5715, 0.6327], ["O", 0.4937, 0.947, 0.884], ["Ti", 0.8088, 0.2819, 0.3724], ["Ti", 0.69, 0.6874, 0.8234], ["Ga", 0.0053, 0.8412, 0.5964], ["Ti", 0.9687, 0.7217, 0.471], ["Ga", 0.7611, 0.4617, 0.776], ["Ga", 0.5066, 0.3092, 0.6841], ["O", 0.4166, 0.6569, 0.7376], ["Ga", 0.0565, 0.6459, 0.6657], ["O", 0.6397, 0.5546, 0.8844], ["O", 0.2358, 0.7859, 0.6393], ["O", 0.143, 0.164, 0.3979], ["N", 0.8856, 0.9095, 0.6007], ["O", 0.9021, 0.4831, 0.3487], ["O", 0.1726, 0.9927, 0.628], ["O", 0.7281, 0.1654, 0.8634], ["Ga", 0.3273, 0.984, 0.6551], ["Ga", 0.593, 0.0018, 0.6422], ["Ga", 0.9521, 0.8169, 0.7583], ["Ti", 0.3416, 0.7078, 0.6908], ["N", 0.512, 0.5891, 0.4263], ["O", 0.4995, 0.1935, 0.5088], ["Ga", 0.1373, 0.398, 0.6518], ["Ti", 0.1826, 0.0282, 0.3893], ["N", 0.1755, 0.3908, 0.4868], ["O", 0.7732, 0.422, 0.2595], ["O", 0.695, 0.8333, 0.8562], ["O", 0.681, 0.0564, 0.5342], ["O", 0.4921, 0.2887, 0.2524], ["Ti", 0.239, 0.4603, 0.2704], ["Ga", 0.9344, 0.0638, 0.6411], ["O", 0.7248, 0.8295, 0.3388], ["Ti", 0.3531, 0.5629, 0.4618], ["O", 0.6871, 0.161, 0.6865], ["N", 0.0375, 0.6065, 0.4553], ["O", 0.274, 0.6165, 0.4124], ["Ga", 0.8101, 0.2157, 0.4967], ["O", 0.9468, 0.0839, 0.7122], ["O", 0.018, 0.8644, 0.3523], ["Ga", 0.5382, 0.065, 0.7425], ["N", 0.2915, 0.2757, 0.7962], ["O", 0.926, 0.6417, 0.6133], ["Ga", 0.8342, 0.2151, 0.8033], ["N", 0.0415, 0.7136, 0.2529], ["Ga", 0.7694, 0.6028, 0.6642], ["N", 0.0857, 0.2311, 0.6087], ["N", 0.1034, 0.9976, 0.7693], ["O", 0.6715, 0.9263, 0.4322], ["N", 0.4163, 0.3151, 0.6159], ["O", 0.3762, 0.0943, 0.4119], ["O", 0.4314, 0.0533, 0.8027], ["Ga", 0.9647, 0.5342, 0.2806], ["N", 0.157, 0.3591, 0.7227], ["Ga", 0.5093, 0.0447, 0.5399], ["O", 0.3237, 0.5687, 0.2144], ["O", 0.8408, 0.6486, 0.8019], ["Ti", 0.0944, 0.1708, 0.7625], ["Ga", 0.7566, 0.9525, 0.7308], ["Ga", 0.643, 0.9629, 0.8464], ["N", 0.4653, 0.2332, 0.896], ["Ti", 0.526, 0.3397, 0.5556], ["O", 0.2007, 0.4971, 0.8172], ["Ga", 0.0908, 0.4685, 0.7612], ["Ga", 0.4509, 0.057, 0.3462], ["Ga", 0.0894, 0.2244, 0.5324], ["O", 0.7291, 0.9535, 0.6583], ["N", 0.2772, 0.0349, 0.3168], ["O", 0.2194, 0.2884, 0.2645], ["Ga", 0.0697, 0.5596, 0.3899], ["O", 0.694, 0.7786, 0.5218], ["Ga", 0.3528, 0.7277, 0.3524], ["N", 0.6445, 0.6412, 0.6291], ["Ga", 0.8196, 0.3443, 0.6933], ["O", 0.5222, 0.5505, 0.8052], ["O", 0.6829, 0.5738, 0.3318], ["Ti", 0.3609, 0.4617, 0.7549], ["O", 0.1769, 0.7113, 0.3419], ["O", 0.0107, 0.3607, 0.3952], ["Ga", 0.0819, 0.5012, 0.501], ["O", 0.1251, 0.9171, 0.4472], ["O", 0.3862, 0.6733, 0.5176], ["N", 0.8884, 0.3823, 0.7658], ["N", 0.7083, 0.4335, 0.7011], ["O", 0.8188, 0.6005, 0.5135], ["O", 0.1628, 0.6377, 0.7227], ["N", 0.4509, 0.4375, 0.7051], ["N", 0.9307, 0.1325, 0.4871], ["Ti", 0.6753, 0.9485, 0.3647], ["Ti", 0.5651, 0.2487, 0.4289], ["Ga", 0.6252, 0.3874, 0.3107], ["N", 0.6156, 0.2431, 0.3532], ["O", 0.9842, 0.4439, 0.6544], ["Ga", 0.4493, 0.5108, 0.6392], ["Ti", 0.471, 0.3807, 0.8574], ["Ga", 0.2221, 0.9786, 0.5091], ["N", 0.6838, 0.0326, 0.7763], ["O", 0.6252, 0.4284, 0.4401], ["O", 0.0005, 0.2007, 0.8179], ["O", 0.8041, 0.129, 0.3463], ["Ga", 0.3032, 0.1022, 0.7731], ["O", 0.948, 0.7182, 0.7], ["Ti", 0.3176, 0.7176, 0.5727], ["Ga", 0.0619, 0.2524, 0.4316], ["Ga", 0.3225, 0.2182, 0.2916], ["O", 0.1349, 0.6055, 0.5608], ["Ga", 0.7601, 0.9498, 0.4915], ["O", 0.0768, 0.4542, 0.2766], ["N", 0.4061, 0.1218, 0.7094], ["O", 0.5174, 0.8336, 0.6009], ["O", 0.4388, 0.3544, 0.3389], ["N", 0.7276, 0.2362, 0.4387], ["O", 0.4851, 0.0683, 0.6096], ["Ti", 0.6853, 0.8023, 0.5949], ["O", 0.3732, 0.5799, 0.3222], ["Ga", 0.8238, 0.7469, 0.3592], ["Ga", 0.2308, 0.1753, 0.6058], ["O", 0.6863, 0.3836, 0.5872], ["O", 0.2087, 0.136, 0.5337], ["H", 0.7482, 0.4343, 0.2253], ["H", 0.5098, 0.2293, 0.2302], ["H", 0.9767, 0.7318, 0.2308], ["H", 0.3086, 0.6466, 0.208], ["H", 0.4019, 0.8776, 0.872], ["H", 0.7011, 0.548, 0.9091], ["H", 0.33, 0.4478, 0.9243], ["H", 0.3959, 0.1798, 0.9243]]}, "definitions": "The barrier for holes is the channel's valence edge less the insulator's, and that for electrons is the insulator's conduction edge less the channel's. By our own rule, the glass's valence edge passes over one filled level for every 20 anions, which in oxides usually puts it 0.2 to 0.7 eV under the highest, and with nitrogen can put it further. Its conduction edge passes over up to as many empty levels that are spread over fewer than ten atoms.", "run_times": ["r²SCAN and HSE06 on the channel in our DFT code, 2 runs (3 to 12 atoms): 8 to 30 s each on 16 vCPUs (AMD EPYC, Intel Xeon).", "melt, quench and vibrations of the glass with PET-MAD, 6 runs (122 atoms): 1,941 to 3,144 s each on 4 vCPUs (AMD EPYC).", "r²SCAN relaxation of the glass in our DFT code, 6 runs (122 atoms): 311 to 630 s each on 16 vCPUs (AMD EPYC, Intel Xeon).", "levels of the glass in our DFT code, once with HSE06 and twice with dielectric-dependent PBE0, 6 runs (122 atoms): 480 to 1,030 s each on 16 vCPUs (AMD EPYC, Intel Xeon).", "melt and quench of the film with PET-MAD, 16 runs (143 atoms): 1,013 to 3,450 s each on 4 vCPUs (AMD EPYC, Intel Xeon).", "relaxation of the sheet on the film with PET-MAD and D3, 16 runs (179 atoms): 455 to 919 s each on 4 vCPUs (AMD EPYC).", "r²SCAN+rVV10 relaxation of the stack in our DFT code, 16 runs (179 atoms): 74 to 144 s each on 16 vCPUs (AMD EPYC, Intel Xeon)."]}